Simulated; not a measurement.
{"formula": "VNiB2", "space_group": "Pnma", "property": "relaxed structure and formation energy", "method": {"name": "r²SCAN", "program": "dft", "known_error": "On alloys and other crystals with few anions or none in our tests, it missed measured formation enthalpies by 0.05 eV per atom and volumes by 1.5% on average. Its competing phases and elements may have used any of our builds. Put on one zero, their energies agreed within 0.13 meV per atom in nine of ten, but about one magnetic run in fifty ended in another state."}, "notes": ["A learned potential took the relaxation's first steps, and DFT finished it. No distortion of lower symmetry was looked for, except any that an order of spins or orbitals brings, so the crystal may be unstable against one.", "The hull is built from a list of measured and predicted phases of these elements, in the same method. Most of those were relaxed by a learned potential and then loosely by DFT, which in a few left the potential's cell as it was.", "In our tests the cohesive energies of 22 transition metals missed by 0.4 eV per atom on average, and a compound carries its elements' errors in proportion.", "The states at the Fermi level are averaged over about 0.1 eV.", "A label such as B1 counts that element's sites, in the structure's order.", "The formation energy is relative to bcc V, ferromagnetic fcc Ni and α-rhombohedral B.", "Our list of phases has no other structure of this formula, so none was compared."], "values": {"formation_energy_eV_per_atom": -0.556, "energy_above_hull_meV_per_atom": 83, "cohesive_energy_eV_per_atom": 5.98, "band_gap_eV": 0.0, "states_at_fermi_level_per_eV_per_atom": 0.38, "unenhanced_sommerfeld_coefficient_mJ_per_K2_per_mol_of_atoms": 0.89, "density_g_per_cm3": 6.37, "volume_Å3_per_atom": 8.56, "magnetic_order": "none", "dimensions_of_bonding": 3, "is_polar": false, "nearest_neighbours_Å": {"B–B": 1.75, "Ni–B": 1.95, "V–B": 2.25}, "neighbours": {"V": "9 B at 2.25 to 2.53 Å, 5 Ni (2 at 2.59, 2 at 2.65 and 1 at 2.88 Å) and 4 V (2 at 2.92 and 2 at 3.01 Å)", "Ni": "5 B at 1.95 to 2.10 Å, 2 Ni at 2.38 Å and 5 V (2 at 2.59, 2 at 2.65 and 1 at 2.88 Å)", "B1": "2 B at 1.75 Å (119° apart), 2 Ni at 1.95 and 1.98 Å and 5 V (2 at 2.27, 1 at 2.31 and 2 at 2.53 Å)", "B2": "2 B at 1.75 Å (119° apart), 3 Ni (1 at 2.09 and 2 at 2.10 Å) and 4 V (1 at 2.25, 2 at 2.30 and 1 at 2.44 Å)"}, "lowest_mixture_of_other_formulas": [{"formula": "V3B4", "space_group": "P-4m2", "share_of_atoms": 0.438, "formation_energy_eV_per_atom": -0.882, "structure_is_from": "our own calculations"}, {"formula": "Ni2B", "space_group": "I4/mcm", "share_of_atoms": 0.375, "formation_energy_eV_per_atom": -0.288, "structure_is_from": "the Materials Project"}, {"formula": "VB2", "space_group": "P6/mmm", "share_of_atoms": 0.188, "formation_energy_eV_per_atom": -0.774, "structure_is_from": "the Materials Project"}], "energy_above_that_mixture_meV_per_atom": 83}, "structure": {"cell": {"a": 5.802, "b": 3.014, "c": 7.829}, "sites": [["V", "4c", 0.1282, 0.25, 0.1287], ["Ni", "4c", 0.4967, 0.25, 0.8821], ["B", "4c", 0.161, 0.25, 0.8351], ["B", "4c", 0.2477, 0.25, 0.427]], "relaxed_in": "r²SCAN", "before_relaxation": {"source": "a calculated one from the Alexandria database", "space_group": "Pnma", "cell": {"a": 5.855, "b": 3.024, "c": 7.887}, "sites": [["V", "4c", 0.1267, 0.25, 0.1284], ["Ni", "4c", 0.4982, 0.25, 0.8815], ["B", "4c", 0.1624, 0.25, 0.836], ["B", "4c", 0.2481, 0.25, 0.427]]}}, "notes_on_the_results": {"notes": ["The relaxed crystal is itself among the listed phases, one built by analogy with a form of NbNiB₂.", "No lower state came from starting with parallel or opposed spins."]}, "run_times": {"relaxation_and_ground_state": ["The learned potential PET-OMat, first guess at the structure, which DFT may not use (16 atoms): 12 s on 4 vCPUs (Intel Xeon).", "r²SCAN single point, 2 runs (16 atoms): 8 s (240 k-points, light settings) and 13 s (72 k-points, spin-polarised) on 4 vCPUs (AMD EPYC).", "r²SCAN single point, 9 runs: from 6 s (16 atoms, 240 k-points, spin-polarised, light settings) to 26 s (32 atoms, 120 k-points, spin-polarised, light settings) on 16 vCPUs (AMD EPYC), summing to 1.7 min.", "r²SCAN relaxation (16 atoms, 288 k-points, 5 steps): 12 s on 16 vCPUs (AMD EPYC).", "r²SCAN single point with band energies (16 atoms, 320 k-points, bands at 276 k-points): 13 s on 16 vCPUs (AMD EPYC).", "Together these used 36 vCPU-minutes."]}}